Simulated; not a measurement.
{"property": "XPS core-level shifts at a defect", "host": "monoclinic HfO₂", "formula": "HfO2", "space_group": "P2_1/c", "defect": "S on a site of O", "symbol": "S_O(+4)", "charge": 4, "series": ["Core-level shifts of S in monoclinic HfO₂", "Core-level shifts of the host's atoms around a guest on a site of O in monoclinic HfO₂"], "method": "Every value is calculated by DFT, and not measured, in the plane-wave PAW program VASP 6.6.1. The cell has 144 sites, on a lattice from r²SCAN in our DFT code, with one mean-value k-point, a cutoff of 410 eV and the PAW files Hf_sv_GW, O and S_GW. The start is the lowest state of this charge in an earlier search of many sites, shapes and spins, in r²SCAN and HSE06. Its relaxation is in the meta-GGA r²SCAN, as a closed shell. That state's bonds, charges and core levels are used to choose at most three atoms, within 5.5 Å of the defect. On that structure, r²SCAN, the screened hybrid HSE06 and the GGA PBEsol give each one's binding energy as the difference of two total energies (ΔSCF), without and with a whole core hole. Its electron leaves the cell, the valence electrons relax, and the atoms and the other core electrons are held. The hole has no spin, and there is no spin–orbit coupling. Such an energy holds a constant of the PAW file, so only its shift is given, from a reference in the same supercell. Our own code aligns each cell with the perfect one by its far atoms' core levels, and takes out the potential of a charged defect's images, as Kumagai and Oba's point charges (Phys. Rev. B 89, 195205) in the crystal's calculated static permittivity. Bader charges are from critic2, with the smooth valence density summed in the whole density's basins, so they can differ from all-electron ones. The warm-ups start from neutral atoms' density, which in a charged cell draws a harmless warning from VASP's mixer (BRMIX).", "definitions": "A positive shift is to a higher binding energy. It's that between two peaks of one sample, with one Fermi level, in the limit of few defects. A defect that moves the Fermi level also moves all the peaks together, which isn't counted. A charged defect's own potential is counted, with no screening by free carriers or by a nearby defect of the other sign. The initial-state part is from the Kohn–Sham core level in the ground state, and the screening part is the rest, which is negative where the electrons screen the hole better than at the reference. The final state is the one that an SCF with a closed shell reached, and there are no satellites, widths or intensities. Few atoms lie beside a dilute defect, so a shift doesn't show that its peak could be seen. A small v is a vacancy.", "lab_check": "This method missed its lab check, whose mark was a mean miss of 25%. On 36 shifts of a host's atom with one or two known bonds changed, r²SCAN's mean miss was 0.63 eV, or 56% of the measured shifts' mean size (59% in HSE06 and 52% in PBEsol). Of the 34 that were measured at 0.3 eV or more, it gave 33 the right sign and 1 almost no shift, but it gave the smaller shift of Si–H in silicon the wrong sign. All are lines of O, C, Si, Ge or As, so no metal's line was checked, and none was measured at a lone defect in a bulk crystal. They are of the same bond at a surface, at an interface or in a film, where its strain, screening and charge differ. Our shift was too large in 13 of the 14 where our defect was charged (mostly O–H), and too small in 15 of the 22 where it was neutral. On 6 shifts between two forms of a guest, mostly in heavily doped or implanted samples, r²SCAN's mean miss was 2.55 eV (89%), with every sign right. Most of that miss is from two shifts in SiO₂ between forms of opposite charge, which it made about 2.5 times too large.", "known_error": "In our tests in r²SCAN, a cell about twice as large moved 35 shifts at 16 charged defects by a mean 0.02 eV (1.5% of their mean size) and at most 0.08, and 12 shifts at 6 neutral ones by a mean 0.04 eV (6%) and at most 0.15, at a deep defect in silicon. A cutoff of 600 eV with harder PAW files for the light elements moved 20 shifts by a mean 0.01 eV (0.7%). Like atoms' core levels in the perfect cells differ by up to 0.04 eV, and mostly by under 0.01, so a shift of under 0.1 eV means little. Searching 61 defects again, with three times the random moves, found a lower state at 7 of their 183 stable charges (4%).", "notes": ["In the search for starts, the same atoms had a lower state as another defect, so this one is metastable.", "In our tests on a few gas molecules, the frozen core of this PAW file for S made S 2p shifts about 6% larger than all-electron ΔSCF's in PySCF.", "In our tests on a few gas molecules, this PAW file for Hf, with its frozen core, made Hf 4f shifts from the HfO₂ molecule's line about 0.3 eV (19%) larger than all-electron ΔSCF's in PySCF."], "lines": [{"line": "S 2p", "atom": "S1", "which": "the defect's own S", "neighbours_in_r²SCAN": "2 O at 1.63 to 1.68 Å and 4 Hf at 2.51 to 3.25 Å", "Bader_charge_in_r²SCAN_e": 1.0, "against": "the line of S_O(0) in the same crystal", "shift_eV": {"r²SCAN": 6.0, "HSE06": 6.24, "PBEsol": 5.66}, "agreement_between_methods": "The three methods agree on the sign. They span 0.58 eV, or 10% of their mean size.", "parts_in_r²SCAN_eV": {"initial_state": 5.81, "screening": 0.19}, "alignment_and_images_included_in_r²SCAN_eV": 0.76, "reference_sites_in_r²SCAN": [{"neighbours": "5 Hf at 2.37 to 3.18 Å and 8 O at 2.68 to 3.00 Å", "Bader_charge_e": -1.11}]}, {"line": "Hf 4f", "atom": "Hf8", "which": "the Hf whose bonds the defect changes most, or one of several such, which is on or near a site of its own, 2.4 Å from the nearest part of the defect", "neighbours_in_r²SCAN": "6 O at 2.02 to 2.26 Å and 1 S at 2.51 Å", "Bader_charge_in_r²SCAN_e": 2.54, "against": "the line of Hf in the perfect crystal", "shift_eV": {"r²SCAN": 0.72, "HSE06": 0.77, "PBEsol": 0.68}, "agreement_between_methods": "The three methods agree on the sign. They span 0.09 eV, or 12% of their mean size.", "parts_in_r²SCAN_eV": {"initial_state": 0.84, "screening": -0.12}, "alignment_and_images_included_in_r²SCAN_eV": 0.82, "reference_sites_in_r²SCAN": [{"neighbours": "7 O at 2.04 to 2.25 Å", "Bader_charge_e": 2.65}]}, {"line": "O 1s", "atom": "O2", "which": "the O whose bonds the defect changes most, or one of several such, which is on or near a site of its own, 1.6 Å from the nearest part of the defect", "neighbours_in_r²SCAN": "1 S at 1.63 Å and 3 Hf at 2.21 to 2.40 Å", "Bader_charge_in_r²SCAN_e": -1.26, "against": "the line of O on the same kind of site in the perfect crystal", "shift_eV": {"r²SCAN": 3.32, "HSE06": 3.44, "PBEsol": 3.13}, "shift_from_the_mean_line_of_all_its_sites_eV": {"r²SCAN": 3.07, "HSE06": 3.18, "PBEsol": 2.89}, "agreement_between_methods": "The three methods agree on the sign. They span 0.31 eV, or 9% of their mean size.", "parts_in_r²SCAN_eV": {"initial_state": 3.24, "screening": 0.08}, "alignment_and_images_included_in_r²SCAN_eV": 0.81, "reference_sites_in_r²SCAN": [{"share": 0.5, "neighbours": "4 Hf at 2.14 to 2.25 Å", "Bader_charge_e": -1.35, "shift_from_the_mean_eV": 0.24}, {"is_this_atom's": true, "share": 0.5, "neighbours": "3 Hf at 2.04 to 2.14 Å", "Bader_charge_e": -1.29, "shift_from_the_mean_eV": -0.24}]}], "structure_in_r²SCAN": {"shape": "One S lies between the sites, with 2 O at 1.63 to 1.68 Å and 3 Hf at 2.51 to 2.94 Å. A 3-fold site of O is empty, 1.95 Å from the S. The empty site of O is of kind 2 of 2, which has 3 Hf at 2.04 to 2.14 Å in the perfect crystal.", "largest_force_eV_per_Å": 0.04, "triplet_above_the_closed_shell_at_this_structure_and_k_point_eV": 2.73, "nearest_and_most_shifted_atoms": {"columns": "atom, x, y and z (Å from the defect's middle), Bader charge (e), and initial-state shift (eV; Hf 4f, O 1s and S 2p) from its own site in the perfect crystal, or for one of the defect's own atoms from its reference", "rows": ["S1 0.279 0.896 -0.275 +1.00 +5.81", "O2 0.426 2.234 -1.191 -1.26 +3.24", "O3 0.193 1.756 1.169 -1.24 +2.97", "O4 0.178 -0.057 -2.248 -1.24 +1.35", "Hf5 -1.098 -1.653 -1.738 +2.63 +1.01", "Hf6 1.679 -2.075 0.562 +2.60 +0.93", "O7 -2.439 -0.478 -0.567 -1.36 +1.21", "Hf8 -1.803 0.707 1.106 +2.54 +0.84", "O9 0.667 -2.518 -1.206 -1.31 +1.05", "O10 -0.649 -0.182 2.566 -1.30 +1.20", "Hf11 2.061 0.941 -2.156 +2.62 +0.95", "O12 0.247 -3.324 1.288 -1.29 +0.83", "O13 -2.202 2.138 -0.389 -1.33 +0.87", "O14 2.660 -0.522 -0.710 -1.34 +0.67", "O15 2.065 -0.491 1.871 -1.35 +0.96", "O16 -2.072 -3.077 -0.453 -1.35 +0.79", "Hf17 1.551 3.401 0.580 +2.65 +1.14", "O18 -2.607 2.163 2.248 -1.32 +1.07"]}, "references": {"S_O(0)": "One S lies 0.70 Å from a 3-fold site of O, with 4 Hf at 2.37 to 3.05 Å and 8 O at 2.68 to 3.00 Å. The site of O that holds S is of kind 2 of 2, which has 3 Hf at 2.04 to 2.14 Å in the perfect crystal."}, "primitive_cell_Å": ["5.1136 0.0000 -0.0068", "0.0000 5.1816 0.0000", "-0.8647 0.0000 5.2237"], "supercell_matrix": [[-1, 2, -1], [1, 2, 1], [2, -1, -1]], "nearest_image_Å": 12.4}, "run_times": ["r²SCAN relaxation in VASP, with core levels and a triplet's single point, 2 runs (144 atoms): 564 to 829 s each on 16 vCPUs (AMD EPYC).", "r²SCAN relaxation of the perfect cell in VASP, with core levels and Bader charges (144 atoms): 341 s on 16 vCPUs (AMD EPYC).", "r²SCAN single point in VASP, and its Bader charges in critic2, 3 runs (144 atoms): 247 to 348 s each on 16 vCPUs (AMD EPYC).", "r²SCAN single points without a core hole and with each, in VASP, from a semilocal warm-up, 4 runs (144 atoms): 305 to 988 s each on 16 vCPUs (AMD EPYC, Intel Xeon).", "HSE06 single point without a core hole, in VASP, from a semilocal warm-up, 3 runs (144 atoms): 1,096 to 2,234 s each on 16 vCPUs (AMD EPYC, Intel Xeon).", "HSE06 single point with a core hole, in VASP, from a semilocal warm-up, 7 runs (144 atoms): 1,170 to 2,372 s each on 16 vCPUs (AMD EPYC, Intel Xeon).", "PBEsol single points without a core hole and with each, in VASP, from a semilocal warm-up, 4 runs (144 atoms): 185 to 888 s each on 16 vCPUs (AMD EPYC).", "PBEsol single point without a core hole, in VASP, from a semilocal warm-up (144 atoms): 222 s on 16 vCPUs (AMD EPYC)."]}